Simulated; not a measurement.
{"material": "amorphous SiO₂/largely crystalline HfO₂ with an oxide layer of 50% Be and 50% P", "family": "dipole layers between amorphous silica and largely crystalline hafnia", "design": {"dopant": "Be", "codopant": "P", "share": 50}, "added_cations_1e14_per_cm2": {"Be": 3.63, "P": 3.63}, "method": "Learned potentials made this structure. NEP89 quenched the two films, and PET-MAD relaxed them, and then, with every mass set to 25 u, melted the middle of the stack at 5000 K, held it at 3200 K for 4.5 ps, cooled it to 1400 K in 9 ps and then to 100 K, and relaxed it. r²SCAN at 500 eV (PAW, Γ point, dipole correction) then relaxed it for up to 12 steps, towards 0.12 eV/Å. Atoms tagged 0 stayed where the potentials put them, and those tagged 2 moved as one body. The undoped stacks' and crystalline oxides' values were calculated beforehand in the DFT code, with the same PAW files. A threshold shift is the vacuum step of a blank, which is the same stack with a layer of HfO₂, less this stack's. In trials with P alone, no chain of bonds joined the silica to the hafnia in 3 of 16 cells. The shift of such a cell is that of two separate faces with the oxide between them, and not of a bonded gate stack.", "check_against_measurements": "This method missed its check: for six elements, differences between mean shifts were 0.32 V off, where 0.25 was allowed and predicting no change gives 0.44. That supports a large change's direction, and not its size. The other quantities are unchecked. No measured shift was compared for Be. No measured shift was compared for P.", "limits": "There is no silicon channel, gate metal or fixed charge, and the layer was put at the interface by hand. The potentials have no explicit long-range electrostatics. PET-MAD's energies favour large dipoles more than r²SCAN's do, so it probably exaggerates differences between layers. The slab's free faces can set its gap. The melt's height is fixed by an assumed volume for each oxide, which the added thickness mostly repeats.", "note": "This is one small glass. Its step scatters from glass to glass by 0.6 to 1.2 V, depending on the layer, so only the mean of many is a prediction. A state's shares are as the DFT code divides it among the atoms, and another division would give other shares.", "zero_of_the_shifts": "The blank only adds HfO₂ to HfO₂, which should shift nothing, yet its vacuum step lies 0.26 ± 0.05 V from that of the stack with no layer, for an unknown cause. So the zero of these shifts is unsure by about that much, and those from the blank were mostly more negative than the measured ones. This layer's mean shift is negative from the blank and positive from the stack with no layer, so the calculation doesn't show which way it moves a threshold.", "threshold_shift_of_all_cells_V": {"mean": -0.254, "standard_error": 0.106, "cells": 126, "mean_from_the_stack_with_no_layer": 0.026}, "r2SCAN": {"vacuum_step_hafnia_less_silica_eV": -0.907, "slab_gap_eV": 4.0, "highest_filled_state_shares": {"O": 0.94, "Si": 0.0, "Hf": 0.06, "Be": 0.0, "P": 0.0}, "lowest_empty_state_shares": {"O": 0.39, "Si": 0.0, "Hf": 0.61, "Be": 0.0, "P": 0.0}, "threshold_shift_V": -0.678, "largest_force_left_eV_per_angstrom": 0.087, "dopants": {"Be": {"effective_coordination_number": 3.38, "oxygen_bond_angstrom": 1.592, "share_of_its_oxygens_on_Si": 0.0, "share_of_its_oxygens_on_Hf": 0.64}, "P": {"effective_coordination_number": 3.92, "oxygen_bond_angstrom": 1.541, "share_of_its_oxygens_on_Si": 0.25, "share_of_its_oxygens_on_Hf": 0.44}}, "Si_O_Si_bridges": 46, "oxygens_on_one_Si": 4, "O_O_bonds": 0}, "structure_from_the_learned_potentials": {"cell_angstrom": [10.5, 10.5, 29.0], "elements": "O O Si O O O O Si O O O Si O O O Si O Si Si O O O O O O O Si O Si Si O O O Si O O Si O Si O Si O O O O Si O O Si O Si O O O O Si O O Si O O Si Si O O Si Si O Si Si O O O Hf O Hf O Hf Hf Hf Hf Hf O O O O O Hf O O O O O O O Hf O Hf O Hf O Hf O O Hf O Hf O Hf O O O Hf O O O O Hf O O O O O Hf O Hf Hf O O O Hf O Hf O O O O Hf O Hf O O O O O O O O Be O O O Be P Be P O P O O Be O O O O P", "tags": "0111011001111001111101001101100101010000011001100000110001111011000011011112221212222212111212112221222111221211112221221212112112111111222221211111111111111111111111", "positions_angstrom": [[8.967, 6.445, 8.272], [10.223, 0.066, 13.052], [1.344, 3.245, 11.744], [5.148, 6.764, 9.807], [9.405, 0.626, 8.158], [8.635, 6.537, 12.908], [9.137, 4.975, 10.382], [9.169, 3.607, 6.403], [5.308, 5.463, 5.444], [6.35, 1.649, 10.737], [8.157, 8.977, 12.974], [7.756, 7.683, 12.113], [3.748, 7.821, 11.728], [7.286, 8.563, 8.035], [1.901, 3.538, 7.685], [0.9, 0.293, 11.992], [8.324, 10.462, 10.453], [2.003, 4.329, 9.053], [9.648, 10.298, 9.514], [2.866, 9.445, 9.78], [4.008, 9.13, 7.524], [3.56, 4.784, 9.288], [6.119, 5.39, 7.877], [0.86, 5.498, 8.945], [4.403, 0.013, 11.55], [8.665, 0.102, 15.147], [3.455, 10.267, 8.52], [8.749, 2.484, 10.904], [3.29, 9.323, 11.342], [6.698, 5.622, 6.325], [3.082, 10.198, 5.362], [0.383, 0.252, 10.445], [2.336, 0.606, 7.696], [8.706, 10.38, 13.531], [7.866, 4.524, 5.978], [1.58, 1.734, 12.241], [9.377, 0.523, 6.531], [7.292, 7.122, 5.969], [1.704, 3.716, 6.082], [3.676, 7.601, 5.229], [1.979, 0.696, 6.101], [1.992, 9.638, 12.236], [6.192, 7.377, 12.254], [3.804, 6.419, 7.409], [4.608, 0.813, 9.043], [4.006, 3.861, 12.106], [7.772, 1.013, 12.853], [8.884, 2.026, 6.078], [8.414, 7.812, 8.946], [9.402, 3.874, 7.988], [4.685, 5.792, 8.6], [0.396, 0.261, 5.953], [1.416, 3.277, 10.13], [2.458, 4.291, 12.222], [2.661, 4.949, 5.519], [9.754, 5.168, 8.893], [0.123, 4.007, 5.72], [10.463, 3.813, 12.322], [7.783, 1.249, 11.254], [4.821, 5.229, 11.883], [8.012, 7.624, 10.518], [7.172, 8.71, 6.402], [9.056, 3.902, 11.571], [4.112, 2.685, 10.987], [8.358, 9.813, 6.032], [4.127, 9.036, 5.908], [3.829, 6.07, 5.826], [2.122, 2.226, 5.525], [4.952, 6.779, 11.422], [4.814, 1.277, 10.597], [5.762, 9.239, 5.736], [9.743, 8.756, 9.051], [9.002, 0.094, 17.566], [7.466, 3.315, 18.318], [7.363, 6.863, 20.28], [3.867, 9.414, 22.236], [0.365, 5.533, 23.716], [2.114, 1.578, 23.34], [4.124, 8.409, 18.446], [7.362, 4.17, 22.246], [5.78, 5.87, 19.713], [2.115, 6.83, 23.344], [9.105, 5.581, 21.765], [7.367, 7.978, 23.771], [9.103, 0.33, 21.753], [0.365, 7.976, 23.767], [2.671, 6.943, 17.979], [0.364, 4.167, 22.242], [6.086, 4.945, 17.75], [1.326, 4.086, 19.378], [7.945, 2.078, 16.527], [5.618, 8.3, 21.956], [4.35, 3.105, 13.5], [2.114, 5.58, 21.761], [5.209, 2.632, 18.316], [9.199, 0.74, 19.681], [7.362, 2.725, 23.769], [7.364, 9.416, 22.237], [9.111, 3.054, 21.953], [9.122, 7.572, 19.862], [9.114, 8.3, 21.952], [0.363, 9.415, 22.238], [7.359, 0.283, 23.711], [2.027, 1.626, 17.856], [7.245, 6.364, 16.725], [0.212, 9.625, 20.066], [9.11, 1.58, 23.339], [5.613, 3.054, 21.955], [1.959, 0.279, 19.534], [5.616, 5.582, 21.763], [9.47, 4.979, 14.668], [0.424, 6.742, 19.9], [2.285, 6.005, 16.253], [7.281, 1.516, 19.566], [3.866, 0.28, 23.71], [2.116, 3.051, 21.95], [0.365, 2.724, 23.762], [7.349, 9.165, 17.663], [5.612, 0.331, 21.751], [3.865, 7.975, 23.767], [3.795, 9.703, 20.035], [2.115, 8.301, 21.952], [7.12, 4.236, 20.069], [5.616, 6.829, 23.349], [2.028, 10.492, 15.644], [3.088, 3.134, 18.738], [5.612, 1.576, 23.34], [1.619, 7.979, 15.784], [3.466, 4.572, 17.412], [0.356, 0.283, 23.709], [5.348, 0.95, 19.625], [5.591, 10.068, 18.201], [2.211, 5.973, 19.691], [7.153, 8.244, 15.985], [8.527, 4.816, 17.144], [7.999, 9.427, 19.791], [7.361, 5.534, 23.727], [9.113, 6.831, 23.348], [3.861, 2.723, 23.769], [3.865, 4.167, 22.243], [2.112, 0.328, 21.757], [3.88, 4.488, 20.128], [3.864, 5.533, 23.718], [4.056, 7.031, 19.982], [5.037, 3.404, 15.765], [3.505, 1.66, 20.041], [10.462, 1.655, 16.109], [7.951, 4.234, 12.761], [1.714, 1.479, 16.217], [3.88, 8.771, 16.345], [7.072, 5.651, 14.731], [3.282, 4.956, 14.799], [9.769, 4.821, 16.218], [3.773, 3.483, 14.923], [0.263, 2.96, 19.22], [2.394, 9.2, 16.322], [0.69, 5.115, 16.586], [9.084, 1.102, 16.31], [9.337, 2.718, 18.787], [8.597, 7.505, 17.924], [4.95, 3.978, 17.184], [5.926, 7.431, 18.118], [2.194, 9.45, 17.907], [0.525, 1.651, 20.039], [2.64, 2.571, 15.348], [8.265, 5.339, 13.85]]}, "structure_after_r2SCAN": {"cell_angstrom": [10.5, 10.5, 29.0], "elements": "O O Si O O O O Si O O O Si O O O Si O Si Si O O O O O O O Si O Si Si O O O Si O O Si O Si O Si O O O O Si O O Si O Si O O O O Si O O Si O O Si Si O O Si Si O Si Si O O O Hf O Hf O Hf Hf Hf Hf Hf O O O O O Hf O O O O O O O Hf O Hf O Hf O Hf O O Hf O Hf O Hf O O O Hf O O O O Hf O O O O O Hf O Hf Hf O O O Hf O Hf O O O O Hf O Hf O O O O O O O O Be O O O Be P Be P O P O O Be O O O O P", "tags": "0111011001111001111101001101100101010000011001100000110001111011000011011112221212222212111212112221222111221211112221221212112112111111222221211111111111111111111111", "positions_angstrom": [[8.967, 6.445, 8.272], [10.249, -0.034, 12.973], [1.404, 3.187, 11.764], [5.169, 6.734, 9.818], [9.405, 0.626, 8.158], [8.701, 6.552, 12.902], [9.174, 4.97, 10.393], [9.169, 3.607, 6.403], [5.308, 5.463, 5.444], [6.371, 1.593, 10.78], [8.103, 8.976, 12.966], [7.769, 7.66, 12.115], [3.78, 7.767, 11.725], [7.286, 8.563, 8.035], [1.901, 3.538, 7.685], [0.937, 0.227, 11.946], [8.366, 10.456, 10.47], [2.007, 4.333, 9.054], [9.664, 10.29, 9.505], [2.896, 9.41, 9.767], [4.008, 9.13, 7.524], [3.562, 4.787, 9.277], [6.119, 5.39, 7.877], [0.86, 5.498, 8.945], [4.429, -0.043, 11.536], [8.843, -0.001, 15.14], [3.455, 10.267, 8.52], [8.751, 2.484, 10.889], [3.324, 9.265, 11.328], [6.698, 5.622, 6.325], [3.082, 10.198, 5.362], [0.432, 0.23, 10.394], [2.336, 0.606, 7.696], [8.755, 10.334, 13.524], [7.866, 4.524, 5.978], [1.615, 1.662, 12.216], [9.377, 0.523, 6.531], [7.292, 7.122, 5.969], [1.704, 3.716, 6.082], [3.676, 7.601, 5.229], [1.979, 0.696, 6.101], [2.013, 9.565, 12.202], [6.223, 7.282, 12.269], [3.804, 6.419, 7.409], [4.608, 0.813, 9.043], [4.079, 3.766, 12.134], [7.856, 1.017, 12.882], [8.884, 2.026, 6.078], [8.414, 7.812, 8.946], [9.402, 3.874, 7.988], [4.685, 5.792, 8.6], [0.396, 0.261, 5.953], [1.461, 3.291, 10.153], [2.532, 4.17, 12.325], [2.661, 4.949, 5.519], [9.754, 5.168, 8.893], [0.123, 4.007, 5.72], [10.516, 3.754, 12.321], [7.819, 1.236, 11.281], [4.847, 5.157, 11.875], [8.016, 7.625, 10.516], [7.172, 8.71, 6.402], [9.115, 3.88, 11.568], [4.129, 2.646, 10.954], [8.358, 9.813, 6.032], [4.127, 9.036, 5.908], [3.829, 6.07, 5.826], [2.122, 2.226, 5.525], [4.975, 6.71, 11.435], [4.838, 1.234, 10.603], [5.762, 9.239, 5.736], [9.744, 8.751, 9.034], [9.309, -0.054, 17.546], [7.795, 3.168, 18.318], [7.701, 6.694, 20.257], [4.202, 9.232, 22.227], [0.7, 5.351, 23.707], [2.449, 1.396, 23.33], [4.447, 8.224, 18.447], [7.697, 3.988, 22.237], [6.106, 5.699, 19.714], [2.45, 6.648, 23.335], [9.44, 5.399, 21.755], [7.702, 7.796, 23.762], [9.438, 0.148, 21.744], [0.7, 7.794, 23.758], [3.039, 6.699, 17.963], [0.699, 3.985, 22.232], [6.378, 4.766, 17.729], [1.656, 3.904, 19.361], [8.259, 1.957, 16.542], [5.952, 8.118, 21.946], [4.556, 2.933, 13.442], [2.449, 5.398, 21.752], [5.531, 2.443, 18.285], [9.513, 0.586, 19.687], [7.697, 2.543, 23.759], [7.699, 9.234, 22.227], [9.446, 2.872, 21.943], [9.464, 7.412, 19.845], [9.449, 8.118, 21.943], [0.698, 9.233, 22.228], [7.694, 0.101, 23.701], [2.329, 1.426, 17.849], [7.536, 6.223, 16.746], [0.536, 9.437, 20.06], [9.445, 1.398, 23.329], [5.948, 2.872, 21.946], [2.278, 0.081, 19.53], [5.951, 5.4, 21.753], [9.636, 5.04, 14.641], [0.766, 6.581, 19.887], [2.587, 5.788, 16.236], [7.603, 1.355, 19.564], [4.201, 0.098, 23.7], [2.451, 2.869, 21.94], [0.7, 2.542, 23.752], [7.669, 9.009, 17.664], [5.947, 0.149, 21.742], [4.2, 7.793, 23.757], [4.11, 9.52, 20.03], [2.45, 8.119, 21.943], [7.437, 4.068, 20.064], [5.951, 6.647, 23.34], [2.317, 10.274, 15.659], [3.413, 2.942, 18.725], [5.947, 1.394, 23.33], [1.945, 7.762, 15.79], [3.782, 4.332, 17.355], [0.691, 0.101, 23.7], [5.672, 0.779, 19.61], [5.904, 9.882, 18.213], [2.541, 5.794, 19.698], [7.463, 8.099, 15.993], [8.824, 4.675, 17.12], [8.338, 9.266, 19.782], [7.696, 5.352, 23.717], [9.448, 6.649, 23.339], [4.196, 2.541, 23.759], [4.2, 3.985, 22.234], [2.447, 0.146, 21.747], [4.209, 4.306, 20.107], [4.199, 5.351, 23.709], [4.381, 6.87, 19.997], [5.343, 3.162, 15.717], [3.83, 1.478, 20.032], [10.754, 1.456, 16.052], [8.053, 4.235, 12.779], [2.018, 1.265, 16.215], [4.199, 8.592, 16.345], [7.205, 5.578, 14.753], [3.582, 4.746, 14.789], [10.03, 4.725, 16.161], [4.061, 3.267, 14.912], [0.605, 2.771, 19.196], [2.709, 8.988, 16.33], [0.975, 4.91, 16.506], [9.366, 0.956, 16.3], [9.665, 2.569, 18.793], [8.916, 7.353, 17.915], [5.279, 3.742, 17.155], [6.247, 7.257, 18.118], [2.502, 9.22, 17.917], [0.856, 1.47, 20.03], [2.936, 2.344, 15.328], [8.392, 5.344, 13.851]]}, "run_times": ["melt and quench of 2 cells with the learned potential PET-MAD, 64 runs (166 atoms): 2,256 to 5,092 s each on 4 vCPUs (AMD EPYC, Intel Xeon).", "r²SCAN relaxation, 126 runs (166 atoms): 120 to 810 s each on 16 vCPUs (AMD EPYC, Intel Xeon).", "HSE06 single point, 4 runs (166 atoms): 592 to 668 s each on 16 vCPUs (AMD EPYC, Intel Xeon)."]}